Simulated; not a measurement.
{"formula": "SrCaMn2O6", "space_group": "Cmmm", "property": "magnetic ground state among collinear orders", "method": {"name": "r²SCAN+U (U = 1.7 eV on Mn)", "program": "dft", "known_error": "On oxides and halides with a U in our tests, it told rightly whether a magnet has a net moment or is an antiferromagnet in 158 of 184, missed measured ordered moments by 0.3 μB on average, and gave an order to 10 of 11 that really have none. Its competing phases and elements may have used any of our builds. Put on one zero, their energies agreed within 0.13 meV per atom in nine of ten, but about one magnetic run in fifty ended in another state."}, "notes": ["The moments are spins alone, and a site's is that within a sphere whose radius is about 0.4 of its atom's shortest bond.", "In our tests on oxides, the gap in r²SCAN with a U missed measured ones by 0.5 eV on average, and was about as often too wide as too narrow."], "caution": "Some of these results are doubtful; see the notes after them.", "values": {"magnetic_order": "antiferromagnetic", "kind_of_order_is_decided_in_this_method": true, "net_moment_μB_per_formula_unit": 0.0, "site_moments_μB": {"Mn": [2.49, -2.49]}, "list_of_orders": [{"order": "the ground state's order (spins opposed in all of the Mn–Mn pairs at 3.73 Å, all at 3.77 Å and all at 3.82 Å)", "energy_meV_per_magnetic_atom": -50}, {"order": "spins opposed in all of the Mn–Mn pairs at 3.73 Å, none at 3.77 Å and all at 3.82 Å", "energy_meV_per_magnetic_atom": -49}, {"order": "spins opposed in half of the Mn–Mn pairs at 3.73 Å, half at 3.77 Å and all at 3.82 Å", "energy_meV_per_magnetic_atom": -40}, {"order": "spins opposed in none of the Mn–Mn pairs at 3.73 Å, all at 3.77 Å and all at 3.82 Å", "energy_meV_per_magnetic_atom": -39}, {"order": "parallel spins", "energy_meV_per_magnetic_atom": 0}]}, "structure": {"cell": {"a": 7.449, "b": 7.539, "c": 3.798}, "sites": [["Sr", "2a", 0, 0, 0], ["Ca", "2b", 0.5, 0, 0], ["Mn", "4f", 0.25, 0.25, 0.5], ["O", "4e", 0.25, 0.25, 0], ["O", "4h", 0.2869, 0, 0.5], ["O", "4j", 0, 0.2213, 0.5]], "relaxed_in": "r²SCAN+U (U = 1.7 eV on Mn)", "starting_structure": "a calculated one from the Materials Project"}, "ground_state": {"method": "r²SCAN+U", "program": "dft", "energy_above_hull_meV_per_atom": 50}, "notes_on_the_results": {"notes": ["By their coarse meshes of k-points, the list's energies can be several meV off.", "Another structure of this formula, one from the Materials Project in space group Pmc2_1, lies 9 meV per atom below the crystal.", "Spins are opposed in all of the Mn–Mn pairs at 3.72 Å and in all at 3.77 Å. The pairs that O bridges at over 140° are Mn–O–Mn at 3.72 to 3.80 Å (163 to 180°), all opposed.", "This is the lowest state found from 17 collinear starts. The list's distances and energies, per Mn, are from rougher runs with fewer k-points, on the structure relaxed from parallel spins. With the two compared states relaxed and with the full k-points, this state lies 55 meV per Mn below parallel spins. The list leaves out further states, from −33 up. In the list, the state at 0 is a metal."]}}